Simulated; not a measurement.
{"formula": "Cu2Al2TeSe3", "space_group": "C2", "property": "point defect", "of": {"defect": "Cu on Al's site"}, "method": {"name": "HSE06 supercell at one k-point, with the atoms held where r²SCAN left them after a search in PBEsol, and corrected for its size", "program": "VASP 6.6.1, with our DFT code for the band gap and the permittivities, and pydefect 0.10.1 for the correction", "known_error": "This sort of defect wasn't checked systematically, but donors' levels deeper than 0.1 eV were 0.3 eV from measured ones on average, and anion vacancies' 0.5 eV."}, "notes": ["Charges from +4 to −4 were calculated, in a supercell of 48 atoms whose images lie 10.7 Å apart. There, at one mean-value k-point, away from Γ, VASP relaxed 28 defect structures with PBEsol, and then, with r²SCAN, the best at each charge that the defect held. A relaxation stops, often at its first step in the second functional, once it is predicted to gain under 4 meV more in the first or 8 meV in the second, and that gain is counted. One that runs out of steps may have up to 50 meV left. The size correction (after Kumagai and Oba) uses a static permittivity of 9.1 to 9.6 by axis.", "Where Cu has a partly filled d or f shell, its levels are less sure, since its structures and spins come from semilocal functionals, and a hybrid too can misplace such a shell.", "Each charge's spin was chosen at a k-point that splits degenerate levels, and in PBEsol unless another came close there, so a higher one may be the true one. Only the nearest neighbours are listed, so longer bonds may be left out.", "The remaining notes are on the crystal's structure and ground state.", "r²SCAN puts Cu's and Ag's filled d levels too high, so such a compound's gap is typically 0.6 to 1.1 eV too narrow, and can close."], "caution": "Some of these results are doubtful; see the notes after them.", "values": {"host_band_gap_eV": 2.09, "stable_charges": [0, -1, -2], "transition_levels": [{"charges": "0/-1", "above_valence_band_eV": null, "below_conduction_band_eV": null}, {"charges": "-1/-2", "above_valence_band_eV": 1.0, "below_conduction_band_eV": 1.09}]}, "structure": {"cell": {"a": 12.59, "b": 5.707, "c": 5.71, "beta": 116.33}, "sites": [["Cu", "4c", 0.1308, 0, 0.8678], ["Al", "4c", 0.1294, 0.5241, 0.3908], ["Te", "2a", 0, 0.2559, 0], ["Se", "2b", 0, 0.7636, 0.5], ["Se", "4c", 0.25, 0.2647, 0.746]], "relaxed_in": "r²SCAN", "starting_structure": "a calculated one from the Open Quantum Materials Database"}, "ground_state": {"method": "r²SCAN", "program": "our DFT code", "energy_above_hull_meV_per_atom": 16, "magnetic_order": "none"}, "notes_on_the_results": {"notes": ["VASP then ran HSE06 on four of the defect's structures and on the perfect cell, with the atoms held. Those are the states that were stable in r²SCAN or might become so, with any other spin that lay lowest in PBEsol but that neither of the two could hold, and the hybrid hasn't tested any other charge. The valence-band top is the perfect cell's highest level, moved by r²SCAN's step from its k-point to the true top, and the gap of 2.1 eV is HSE06's by our DFT code. These values leave out spin–orbit coupling, which narrows the ground state's gap by 0.04 eV.", "A carrier is widely spread in the hybrid. In so small a cell its exchange with itself and the size correction then make its level too deep, so that isn't settled. In our tests such acceptors came out 0.15 to 0.35 eV deeper than measured.", "As the Fermi level rises through the gap, the defect's charge goes from 0 to −1, then −2. (0/−1) isn't settled, and came out 0.40 eV above the valence-band top and 1.69 eV below the conduction-band bottom. (−1/−2) lies 1.00 eV above the valence-band top and 1.09 eV below the conduction-band bottom. No positive state was found to be stable in the gap (though the crossing (+1/0) lies only 0.03 eV inside the valence band).", "Counting from the valence-band top, the study from r²SCAN's energies, in the same gap, has (0/−1) at 0.26 eV; (−1/−2) at 1.39 eV. Not all of that study's levels are settled.", "At a charge of −2, it has 3 Se at 2.42 Å and 1 Te at 2.56 Å, where Al had 3 Se at 2.42 Å and 1 Te at 2.60 Å. At a charge of −1, with one unpaired electron and 53% of the atoms' spin on one Cu, one Te and one Se, it has 3 Se at 2.41 Å and 1 Te at 2.57 Å, where Al had 3 Se at 2.42 Å and 1 Te at 2.60 Å. At a charge of 0, with two unpaired electrons and 41% of the atoms' spin on one Cu, one Te and two Se, it has 3 Se at 2.41 Å and 1 Te at 2.57 Å, where Al had 3 Se at 2.42 Å and 1 Te at 2.60 Å.", "At a charge of 0 a carrier has a wide orbital, which in so small a cell gains up to 0.12 eV too much by exchange with itself, so it may be bound that much less."]}, "run_times": {"this_property": ["Our DFT code, r²SCAN single point (8 atoms, 48 k-points): 7 s on 4 vCPUs (Intel Xeon 6975P-C).", "Our DFT code, HSE06 single point with band energies (8 atoms, 75 k-points, bands at 2 k-points): 97 s on 16 vCPUs (AMD EPYC).", "Our DFT code, r²SCAN single point with band energies (8 atoms, 5×5×5 k-mesh, bands at 4 k-points): 20 s on 4 vCPUs (AMD EPYC).", "Our DFT code, r²SCAN DFPT Γ-point phonons, permittivity and Born charges with their ground state (8 atoms, 128 k-points, further k-points of its own for the field's response): 79 s on 16 vCPUs (AMD EPYC).", "pydefect, finite-size charge corrections, 35 runs: 2 to 4 s each on 4 vCPUs (AMD EPYC), summing to 84 s.", "Its runs, timed or not, include those on the perfect crystal, and the semilocal search for the defect's structures."]}}